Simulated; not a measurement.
{"formula": "Cu3PO4", "space_group": "P-3m1", "property": "a calculation that gave no result", "of": {"calculation": "a search for hops corrected in HSE06", "settings": {"ion": "Cu", "by": "vacancy", "directions": 1}}, "method": {"name": "a search for hops corrected in HSE06, for the crystal as relaxed in r²SCAN", "program": "dft"}, "notes": ["The remaining notes are on the crystal's structure and ground state.", "r²SCAN binds monovalent Cu in oxides too weakly against divalent Cu and the metal, by about 0.1 eV for each Cu atom in our test against measurement. So it makes Cu₂O unstable against CuO and Cu, though the real one is stable.", "r²SCAN puts Cu's and Ag's filled d levels too high, so such a compound's gap is typically 0.8 to 1.5 eV too narrow, and can close."], "structure": {"cell": {"a": 6.308, "c": 5.272}, "sites": [["Cu", "6i", 0.1332, 0.8668, 0.2343], ["P", "2d", "1/3", "2/3", 0.8076], ["O", "2d", "1/3", "2/3", 0.0991], ["O", "6i", 0.2018, 0.7982, 0.6999]], "relaxed_in": "r²SCAN", "starting_structure": "a calculated one from the Open Quantum Materials Database"}, "ground_state": {"method": "r²SCAN", "program": "dft", "energy_above_hull_meV_per_atom": 98, "magnetic_order": "none"}, "notes_on_the_results": {"notes": ["No barrier is given for Cu by vacancies, since HSE06's saddle wasn't reached in 10 steps. The search ran in the learned potential PET-MAD, in a supercell of 48 atoms that repeats every 8.2 Å, with the crystal's lattice held. The vacancy is made by removing Cu⁺, against a uniform background charge. The lattice is r²SCAN's, and HSE06's own could give another barrier. r²SCAN by the DFT code ran first, and put the saddle that seems to limit the path at −0.02 eV above one form of the vacancy, which needn't be the lowest in r²SCAN, with no correction for the cell's size. That isn't HSE06's value. As the potential relaxes it in this supercell, without DFT, the vacancy is split, with one Cu between two empty sites that lie 2.87 Å apart (that Cu has 2 O at 1.96 Å and 4 Cu at 2.44 to 2.59 Å). It is as low on a single site; and 0.14 eV higher when split, with one Cu between two empty sites that lie 3.16 Å apart (that Cu has 2 O at 1.86 Å and 4 Cu at 2.54 to 2.93 Å). In HSE06, the split vacancy of 2.87 Å is the lowest, and the plain vacancy is as low and the split vacancy of 3.16 Å is 0.12 eV higher. Energies are counted from the vacancy's lowest form, and the potential's values, in the same supercell, are in brackets. Those values, all of the potential's other figures below and the lengths of the hops come from structures that the potential relaxed and DFT didn't. The vacancy's hops calculated in HSE06 are one from the plain vacancy to the split vacancy of 3.16 Å, of 1.58 Å, with its saddle at 0.18 eV (0.19); one from the split vacancy of 2.87 Å to the plain vacancy, of 1.39 Å, at 0.38 eV (0.11). DFT's steps broke off before they had settled the saddle at 0.38 eV, so that energy is only the last step's, and is no result. The potential's own energies, on structures that it relaxed and DFT didn't, give 0.19 eV in this supercell. Taken as they stand, DFT's give a path along c at 0.38 eV. That figure comes from a run that broke down, so it is no result. In the supercell the potential has 0.19 eV for the saddle that limits its own easiest path, and on the same structures, with no atom moved, a second potential, PET-OMat, has 0.33 eV."]}, "run_times": {"this_calculation": ["HSE06 single point, 25 runs: from 15 s (16 atoms, 48 k-points) to 79 s (47 atoms, 2×2×2 k-mesh, charged cell) on 16 vCPUs, summing to 18 min.", "r²SCAN single point, 14 runs: from 7 s (16 atoms, 48 k-points) to 66 s (47 atoms, 2×2×2 k-mesh, charged cell) on 4 vCPUs, summing to 7.8 min.", "The learned potential PET-MAD, relaxations and nudged elastic bands for a vacancy's hops, then single points of the smaller cell in PET-OMat (47 atoms, at least 30 paths, minima and saddles relaxed again with 191 atoms): 33 min on 16 vCPUs (AMD EPYC).", "The learned potential PET-MAD, finite-difference Hessian to precondition DFT's steps, 5 runs (47 atoms): 61 to 63 s each on 4 vCPUs (AMD EPYC), summing to 5.2 min.", "Together these used 15 vCPU-hours."]}}